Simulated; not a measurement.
{"series": "Exchange of MeCp in Co(MeCp)2 with a co-reactant, in the gas", "what_changes": "the co-reactant", "about": "These values are gathered from the members' own records, and the series may have further members that aren't given here. A pair of members is compared in the methods that have both. The methods disagree on it if two put it in opposite orders, each by more than any stated margin, and it's otherwise too close to tell if one is within that margin. Signs are counted likewise. A percentage is null where the mean size is within the margin. Agreement between methods doesn't show that they're right.", "quantities": [{"quantity": "the reaction's enthalpy at 298 K, in kJ/mol", "methods_and_checks": ["Single points, in Gaussian bases, on PBE0-D3(BJ) structures, with shared vibrational and spin–orbit terms. CCSD(T) is in a triple-zeta basis, with MP2's correction to quadruple zeta. A member may never have been made. The check that follows covers only the members that are marked as within it. On 30 measured exchange enthalpies (nearly all the mean, per ligand, of replacing all of a centre's halides, methyls or hydrides with HF or water), ωB97M-V is off by a mean of 5 kJ/mol (11%), and passes the marks that were set beforehand."], "members": [{"member": "H2, which leaves H on the centre and gives H–MeCp", "note": "ωB97M-V's reaction energy is 73 kJ/mol below CCSD(T)'s 214 (both electronic), so the main value is unsure. In ωB97M-V the quartet of Co(MeCp)2 is only 19 kJ/mol higher, which is too little to be sure of its spin. CCSD(T) is unsure for Co(MeCp)2, whose T1 diagnostic is 0.041. Its own record has more doubts.", "ωB97M-V": 148.7, "PBE0-D3(BJ)": 145.2, "r²SCAN-D4": 200.2, "ωB97M(2)": 295.1, "CCSD(T)": 221.8}, {"member": "HF, which leaves F on the centre and gives H–MeCp", "note": "ωB97M-V's reaction energy is 76 kJ/mol below CCSD(T)'s 129 (both electronic), so the main value is unsure. In ωB97M-V the quartet of Co(MeCp)2 is only 19 kJ/mol higher, which is too little to be sure of its spin. CCSD(T) is unsure for Co(MeCp)2, whose T1 diagnostic is 0.041. Its own record has more doubts.", "ωB97M-V": 53.5, "PBE0-D3(BJ)": 57.7, "r²SCAN-D4": 99.4, "ωB97M(2)": 200.5, "CCSD(T)": 129.6}, {"member": "NH3, which leaves NH2 on the centre and gives H–MeCp", "note": "ωB97M-V's reaction energy is 66 kJ/mol below CCSD(T)'s 192 (both electronic), so the main value is unsure. In ωB97M-V the quartet of Co(MeCp)2 is only 19 kJ/mol higher, which is too little to be sure of its spin. The methods disagree on the spin of Co(MeCp)(NH2): the broken-symmetry doublet (a mixture of spins, with ⟨S²⟩ = 1.01 in ωB97M-V) is lower in ωB97M(2). Every value is for the quartet. CCSD(T) is unsure for Co(MeCp)2, whose T1 diagnostic is 0.041. Its own record has more doubts.", "ωB97M-V": 122.8, "PBE0-D3(BJ)": 119.9, "r²SCAN-D4": 162.2, "ωB97M(2)": 261.2, "CCSD(T)": 188.7}, {"member": "H2O, which leaves OH on the centre and gives H–MeCp", "note": "ωB97M-V's reaction energy is 69 kJ/mol below CCSD(T)'s 164 (both electronic), so the main value is unsure. In ωB97M-V the quartet of Co(MeCp)2 is only 19 kJ/mol higher, which is too little to be sure of its spin. CCSD(T) is unsure for Co(MeCp)2, whose T1 diagnostic is 0.041. Its own record has more doubts.", "ωB97M-V": 93.6, "PBE0-D3(BJ)": 95.0, "r²SCAN-D4": 136.4, "ωB97M(2)": 235.2, "CCSD(T)": 162.7}], "agreement": {"margin": 4.0, "all methods": {"on_each_member's_sign": {"agree": 4, "disagree": 0}, "on_each_pair's_order": {"agree": 6, "disagree": 0}}, "PBE0-D3(BJ) against ωB97M-V": {"on_each_member's_sign": {"agree": 4, "disagree": 0}, "on_each_pair's_order": {"agree": 6, "disagree": 0}, "mean_difference": -0.2, "mean_absolute_difference_as_percent_of_the_mean_size": 2.9, "mean_absolute_difference_in_changes_between_members_as_percent_of_their_mean_size": 8.7}, "r²SCAN-D4 against ωB97M-V": {"on_each_member's_sign": {"agree": 4, "disagree": 0}, "on_each_pair's_order": {"agree": 6, "disagree": 0}, "mean_difference": 44.9, "mean_absolute_difference_as_percent_of_the_mean_size": 42.9, "mean_absolute_difference_in_changes_between_members_as_percent_of_their_mean_size": 12.5}, "ωB97M(2) against ωB97M-V": {"on_each_member's_sign": {"agree": 4, "disagree": 0}, "on_each_pair's_order": {"agree": 6, "disagree": 0}, "mean_difference": 143.0, "mean_absolute_difference_as_percent_of_the_mean_size": 137.0, "mean_absolute_difference_in_changes_between_members_as_percent_of_their_mean_size": 9.7}, "CCSD(T) against ωB97M-V": {"on_each_member's_sign": {"agree": 4, "disagree": 0}, "on_each_pair's_order": {"agree": 6, "disagree": 0}, "mean_difference": 71.0, "mean_absolute_difference_as_percent_of_the_mean_size": 67.9, "mean_absolute_difference_in_changes_between_members_as_percent_of_their_mean_size": 11.0}}}, {"quantity": "the saddle point's enthalpy over the separate reactants at 298 K, in kJ/mol", "methods_and_checks": ["Single points, in Gaussian bases, on PBE0-D3(BJ) structures, with shared vibrational and spin–orbit terms. CCSD(T) is in a triple-zeta basis, with MP2's correction to quadruple zeta. A member may never have been made. The check that follows covers only the members that are marked as within it. A check on 9 measured activation energies (of β-hydride elimination from alkyls of B, Al and Ga, and of the decay of SiH4, Si2H6 and GeH4) missed its marks, as only 5 gave a saddle in PBE0. With ωB97M-V added for such saddles, 9 of the same cases give one, and ωB97M-V is off by a mean of 10 kJ/mol (6.3%), and most on Si2H6, whose saddle lies under its products. Its changes between like molecules are 83% off, and too few are clear for a verdict. Any complex of the two reactants isn't calculated here. Where a Lewis acid meets a base such as NH3 or H2O, the barrier from their complex can be higher by 100 kJ/mol or more."], "members": [{"member": "H2, which leaves H on the centre and gives H–MeCp", "note": "The saddle is a doublet, and leads to products of that spin or to their complex. Reaching the quartet product needs a change of spin, and a saddle in that spin may lie lower. Oxidative addition followed by reductive elimination, a common path on a centre with d electrons to spare, wasn't searched. ωB97M-V's reaction energy is 73 kJ/mol below CCSD(T)'s 214 (both electronic), so the main value is unsure. In ωB97M-V the quartet of Co(MeCp)2 is only 19 kJ/mol higher, which is too little to be sure of its spin. CCSD(T) is unsure for Co(MeCp)2, whose T1 diagnostic is 0.041. CCSD(T) is unsure for the saddle, whose T1 diagnostic is 0.042. Its own record has more doubts.", "ωB97M-V": 152.7, "PBE0-D3(BJ)": 132.3, "r²SCAN-D4": 129.4, "ωB97M(2)": 170.4, "CCSD(T)": 162.5}, {"member": "HF, which leaves F on the centre and gives H–MeCp", "note": "The saddle is a doublet, and leads to products of that spin or to their complex. Reaching the quartet product needs a change of spin, and a saddle in that spin may lie lower. ωB97M-V's reaction energy is 76 kJ/mol below CCSD(T)'s 129 (both electronic), so the main value is unsure. In ωB97M-V the quartet of Co(MeCp)2 is only 19 kJ/mol higher, which is too little to be sure of its spin. CCSD(T) is unsure for Co(MeCp)2, whose T1 diagnostic is 0.041. CCSD(T) is unsure for the saddle, whose T1 diagnostic is 0.045. Its own record has more doubts.", "ωB97M-V": 78.7, "PBE0-D3(BJ)": 74.0, "r²SCAN-D4": 67.2, "ωB97M(2)": 142.2, "CCSD(T)": 118.9}, {"member": "NH3, which leaves NH2 on the centre and gives H–MeCp", "note": "The saddle is a doublet, and leads to products of that spin or to their complex. Reaching the quartet product needs a change of spin, and a saddle in that spin may lie lower. ωB97M-V's reaction energy is 66 kJ/mol below CCSD(T)'s 192 (both electronic), so the main value is unsure. In ωB97M-V the quartet of Co(MeCp)2 is only 19 kJ/mol higher, which is too little to be sure of its spin. Its own record has more doubts.", "ωB97M-V": 135.9, "PBE0-D3(BJ)": 120.3, "r²SCAN-D4": 111.3, "ωB97M(2)": 172.7}, {"member": "H2O, which leaves OH on the centre and gives H–MeCp", "note": "The saddle is a doublet, and leads to products of that spin or to their complex. Reaching the quartet product needs a change of spin, and a saddle in that spin may lie lower. ωB97M-V's reaction energy is 69 kJ/mol below CCSD(T)'s 164 (both electronic), so the main value is unsure. In ωB97M-V the quartet of Co(MeCp)2 is only 19 kJ/mol higher, which is too little to be sure of its spin. Its own record has more doubts.", "ωB97M-V": 115.2, "PBE0-D3(BJ)": 104.0, "r²SCAN-D4": 95.4, "ωB97M(2)": 164.4}], "agreement": {"margin": 4.0, "all methods": {"on_each_member's_sign": {"agree": 4, "disagree": 0}, "on_each_pair's_order": {"agree": 5, "disagree": 0, "too_close_to_tell": 1}}, "PBE0-D3(BJ) against ωB97M-V": {"on_each_member's_sign": {"agree": 4, "disagree": 0}, "on_each_pair's_order": {"agree": 6, "disagree": 0}, "mean_difference": -13.0, "mean_absolute_difference_as_percent_of_the_mean_size": 10.8, "mean_absolute_difference_in_changes_between_members_as_percent_of_their_mean_size": 21.2}, "r²SCAN-D4 against ωB97M-V": {"on_each_member's_sign": {"agree": 4, "disagree": 0}, "on_each_pair's_order": {"agree": 6, "disagree": 0}, "mean_difference": -19.8, "mean_absolute_difference_as_percent_of_the_mean_size": 16.4, "mean_absolute_difference_in_changes_between_members_as_percent_of_their_mean_size": 17.6}, "ωB97M(2) against ωB97M-V": {"on_each_member's_sign": {"agree": 4, "disagree": 0}, "on_each_pair's_order": {"agree": 5, "disagree": 0, "too_close_to_tell": 1}, "mean_difference": 41.8, "mean_absolute_difference_as_percent_of_the_mean_size": 34.7, "mean_absolute_difference_in_changes_between_members_as_percent_of_their_mean_size": 61.7}, "CCSD(T) against ωB97M-V": {"on_each_member's_sign": {"agree": 2, "disagree": 0}, "on_each_pair's_order": {"agree": 1, "disagree": 0}, "mean_difference": 25.0, "mean_absolute_difference_as_percent_of_the_mean_size": 21.6, "mean_absolute_difference_in_changes_between_members_as_percent_of_their_mean_size": 41.1}}}]}